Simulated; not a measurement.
{"formula": "Sr2Mn3As2O2", "space_group": "I4/mmm", "property": "band gap", "method": {"name": "HSE06, without phonons or spin–orbit coupling", "program": "dft", "known_error": "In our tests HSE06 left no gap in two magnets that are measured to have one of about 1 eV or more."}, "notes": ["The calculation keeps the crystal's symmetry, so it could miss a gap that needs orbitals or charges to order, or atoms to pair.", "The remaining notes are on the crystal's structure and ground state.", "r²SCAN can give a metal moments that are too large, or that the real one lacks, and can choose the wrong order.", "r²SCAN's large moments on Mn made several metals' volumes over 5% too large in our tests."], "caution": "The crystal's structure or ground state is in some doubt; see the notes after the results.", "values": {"band_gap_eV": 0.0}, "structure": {"cell": {"a": 4.113, "c": 18.812}, "sites": [["Sr", "4e", 0, 0, 0.4129], ["Mn", "2a", 0, 0, 0], ["Mn", "4d", 0, 0.5, 0.25], ["As", "4e", 0, 0, 0.1698], ["O", "4c", 0, 0.5, 0]], "relaxed_in": "r²SCAN", "starting_structure": "a calculated one from the Materials Project"}, "ground_state": {"method": "r²SCAN", "program": "dft", "energy_above_hull_meV_per_atom": 0, "band_gap_eV": 0.0, "magnetic_order": "antiferromagnetic"}, "notes_on_the_results": {"notes": ["The valence and conduction bands overlap, by at least 0.24 eV.", "The remaining notes are on the crystal's structure and ground state.", "In its magnetic order, a distortion strains the crystal by up to 0.2%, which is averaged out in the structure that is given."]}, "run_times": {"this_property": ["HSE06 single point with band energies (18 atoms, 50 k-points, bands at 6 k-points, spin-polarised): 11 min on 16 vCPUs (AMD EPYC).", "HSE06 single point with band energies (18 atoms, 50 k-points, bands at 6 k-points, spin-polarised): 6.4 min on 32 vCPUs (AMD EPYC).", "PBEsol+U single point, 3 runs (18 atoms, 12 k-points, spin-polarised): 15 to 70 s each on 4 vCPUs (AMD EPYC), summing to 1.7 min.", "PBEsol+U search for the lowest filling of the orbitals (18 atoms, 12 k-points, spin-polarised, light settings): 23 s on 4 vCPUs (AMD EPYC).", "Together these used 6.5 vCPU-hours."]}}